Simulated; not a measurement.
{"material": "amorphous Co₉₀Zr₁₀", "nominal_atomic_percent": {"Co": 90.0, "Zr": 10.0}, "how_its_cells_were_made": "The learned potential PET-OMat-S 1.0 cooled 4 melts of about 100 atoms (starting temperature 1700 to 1800 K) at 13 to 43 K/ps, with its pressure corrected to DFT's, to 45% of their starting temperature, and then to 300 K in a few ps. VASP, in r²SCAN at one k-point, with collinear spin from a ferromagnetic start, then relaxed each glass's atoms and volume at 0 K. So fast a quench leaves more disorder than a real glass has, and the composition may really crystallise or unmix.", "cell": "Number 1 of 4. One cell's values scatter about the glass's.", "atoms_in_the_cell": {"Co": 90, "Zr": 10}, "structure": {"method": "A learned potential's quench, relaxed in r²SCAN by VASP.", "cubic_cell_side_angstrom": 10.627, "positions_angstrom": {"Co": [[3.72, 4.79, 1.25], [9.98, 4.94, 7.35], [3.4, 10.5, 8.19], [4.98, 2.12, 5.2], [6.57, 8.48, 5.19], [4.64, 10.42, 1.76], [4.08, 3.47, 3.39], [1.2, 8.02, 2.5], [6.19, 0.11, 5.51], [10.28, 2.36, 8.22], [4.27, 2.19, 1.4], [7.5, 4.89, 6.52], [7.84, 7.96, 1.23], [2.79, 7.14, 6.26], [3.26, 1.19, 3.46], [10.06, 0.2, 9.19], [8.89, 6.18, 0.19], [8.64, 9.6, 5.63], [9.8, 9.06, 2.21], [10.06, 0.9, 6.28], [5.26, 5.48, 3.1], [3.72, 7.01, 10.13], [9.93, 6.66, 2.37], [7.64, 3.99, 0.08], [4.41, 9.08, 6.43], [6.13, 7.68, 2.85], [5.77, 1.55, 3.16], [5.86, 4.31, 8.26], [9.5, 8.66, 10.41], [2.51, 0.71, 1.08], [6.5, 2.06, 9.07], [4.69, 0.65, 10.12], [3.08, 9.31, 10.51], [0.5, 1.56, 2.37], [9.39, 0.41, 1.05], [3.49, 0.54, 5.84], [1.45, 3.64, 3.91], [1.34, 1.26, 4.8], [5.07, 8.93, 8.99], [8.79, 2.07, 10.19], [9.83, 6.95, 8.7], [3.66, 4.85, 9.37], [0.28, 7.24, 6.63], [5.19, 4.47, 5.67], [8.36, 1.95, 2.38], [7.53, 7.79, 9.2], [8.33, 7.78, 3.8], [8.08, 0.83, 7.46], [1.51, 10.18, 3.01], [2.14, 3.06, 1.75], [1.67, 4.4, 10.57], [6.59, 2.56, 6.71], [7.89, 5.62, 8.7], [1.84, 1.54, 7.33], [2.64, 8.8, 4.52], [2.95, 8.13, 8.29], [8.01, 1.25, 4.84], [5.11, 3.34, 10.27], [6.89, 9.25, 7.36], [2.91, 2.38, 9.84], [10.42, 8.4, 4.5], [8.38, 7.21, 6.59], [4.18, 2.58, 7.77], [3.51, 5.0, 7.13], [4.6, 7.23, 4.74], [7.67, 5.77, 2.38], [1.55, 6.09, 8.35], [8.87, 3.02, 6.2], [6.83, 6.22, 4.77], [1.66, 0.41, 9.45], [2.92, 3.1, 5.71], [10.12, 4.46, 9.63], [4.7, 9.75, 3.98], [9.91, 2.56, 4.13], [5.5, 0.5, 7.68], [1.43, 5.15, 6.1], [9.26, 9.11, 7.86], [0.78, 9.82, 0.68], [1.39, 6.68, 4.32], [0.84, 8.74, 8.96], [6.62, 1.57, 0.83], [9.92, 0.12, 3.91], [0.54, 2.13, 10.59], [1.62, 5.42, 2.34], [1.64, 3.72, 8.24], [8.2, 3.41, 8.37], [5.6, 8.71, 0.59], [6.09, 3.7, 1.8], [0.52, 3.09, 6.11], [3.26, 5.32, 4.52]], "Zr": [[1.03, 6.93, 0.2], [7.17, 3.63, 4.1], [7.3, 10.12, 2.82], [5.55, 6.8, 7.38], [1.23, 9.69, 6.54], [7.39, 10.25, 9.9], [9.98, 4.05, 1.69], [6.02, 6.06, 0.14], [3.64, 7.59, 2.17], [9.69, 5.44, 4.68]]}}, "density": {"method": "The volume that VASP's r²SCAN gave after the learned potential's quench.", "known_error": "Against 31 measured amorphous metals it was 3% high on average, and its root-mean-square error in a change was 9%.", "g_per_cm3": 8.6}}